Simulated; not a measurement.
{"formula": "Ag2CuAsSe4", "space_group": "I-4", "property": "Seebeck coefficient against doping and temperature", "of": {"carriers": "holes"}, "method": {"name": "Boltzmann equation at a constant relaxation time, on r²SCAN's bands with spin–orbit coupling and without rVV10", "program": "The DFT code and BoltzTraP2 26.3.1", "known_error": "In our tests on six undoped semimetals at 300 K, it had the wrong sign in four, and missed the measured coefficients by 9 to 177 μV/K. In later tests with the DFT code on ScAs and WSi₂, whose bands overlap by over 1 eV, it had the right signs, and missed their small coefficients by up to 7 μV/K. In our tests on 18 doped crystals with gaps under 1 eV in r²SCAN, it missed 76 measured coefficients by 24 μV/K in the median, and nine in ten by under 100."}, "notes": ["BoltzTraP2 interpolated the bands from 339 k-points that symmetry leaves distinct, and misses further points near the edges by about 2 meV.", "The undoped values hang on the gap, and the coefficient above all on the assumption that electrons and holes have the same relaxation time.", "Each mass is that of one parabolic band with as many holes and the same conductivity or Seebeck coefficient. Those are of the holes alone, and count the undoped crystal's own among them.", "The values without an axis are for grains of all orientations side by side.", "While one sign of carrier conducts, the coefficient depends on how the relaxation time changes with energy, and not on its length. The second set of values has scattering in proportion to the density of states, which in doped crystals missed measurements by more, nearly always falling short, and sometimes had the wrong sign.", "Doping only moves the Fermi level in the static crystal's bands, which is crude at 10²¹ per cm³. Phonon drag and polarons are left out, and whether the crystal can be so doped or so heated isn't calculated.", "The remaining notes are on the crystal's structure and ground state.", "r²SCAN+rVV10 puts Cu's and Ag's filled d levels too high, so such a compound's gap is typically 0.6 to 1.1 eV too narrow, and can close."], "caution": "Some of these results are doubtful; see the notes after them.", "values": {"net_doping_per_cm3": [1e+18, 1e+19, 1e+20, 1e+21], "seebeck_coefficient_microvolt_per_K": {"300 K": [-28, 133, 134, 58], "600 K": [-20, 17, 184, 108], "900 K": [1, 12, 110, 142]}, "seebeck_coefficient_with_scattering_by_density_of_states_microvolt_per_K": {"300 K": [-69, -107, 4, 15], "600 K": [-32, -41, -66, 15], "900 K": [-23, -25, -40, -8]}, "seebeck_coefficient_by_axis_microvolt_per_K": {"a": {"300 K": [-13, 155, 130, 60], "600 K": [-28, 11, 184, 111], "900 K": [-17, -5, 100, 145]}, "c": {"300 K": [-50, 93, 140, 54], "600 K": [-4, 28, 184, 102], "900 K": [42, 51, 132, 136]}}, "conductivity_over_relaxation_time_1e18_per_ohm_m_s": {"300 K": [0.71, 0.84, 4.6, 34], "600 K": [2.7, 2.7, 4.6, 31], "900 K": [6.1, 6.0, 6.7, 27]}, "conductivity_over_relaxation_time_by_axis_1e18_per_ohm_m_s": {"a": {"300 K": [0.62, 0.82, 4.8, 34], "600 K": [2.7, 2.7, 4.7, 32], "900 K": [6.4, 6.4, 6.9, 28]}, "c": {"300 K": [0.89, 0.89, 4.4, 34], "600 K": [2.7, 2.7, 4.5, 31], "900 K": [5.4, 5.4, 6.2, 26]}}, "undoped_seebeck_coefficient_microvolt_per_K": {"300 K": -50, "600 K": -24, "900 K": -1}, "undoped_seebeck_coefficient_with_scattering_by_density_of_states_microvolt_per_K": {"300 K": -61, "600 K": -31, "900 K": -22}, "undoped_seebeck_coefficient_by_axis_microvolt_per_K": {"a": {"300 K": -40, "600 K": -32, "900 K": -18}, "c": {"300 K": -64, "600 K": -8, "900 K": 41}}, "undoped_conductivity_over_relaxation_time_1e18_per_ohm_m_s": {"300 K": 0.74, "600 K": 2.7, "900 K": 6.1}, "undoped_conductivity_over_relaxation_time_by_axis_1e18_per_ohm_m_s": {"a": {"300 K": 0.64, "600 K": 2.7, "900 K": 6.4}, "c": {"300 K": 0.94, "600 K": 2.7, "900 K": 5.4}}, "undoped_carriers_of_each_sign_per_cm3": {"300 K": 3e+18, "600 K": 2.3e+19, "900 K": 7.4e+19}, "fermi_level_below_the_valence_band_top_eV": {"300 K": [-0.03, 0.0, 0.09, 0.25], "600 K": [-0.05, -0.04, 0.04, 0.23], "900 K": [-0.06, -0.05, -0.01, 0.19]}, "conductivity_mass_in_electron_masses": {"300 K": [0.47, 0.49, 0.61, 0.82], "600 K": [0.66, 0.66, 0.7, 0.9], "900 K": [0.84, 0.84, 0.85, 1.0]}, "seebeck_mass_in_electron_masses": {"300 K": [0.75, 0.8, 1.1, 2.0], "600 K": [1.3, 1.3, 1.4, 2.0], "900 K": [1.7, 1.7, 1.7, 2.0]}, "highest_power_factor_over_relaxation_time_1e10_W_per_m_K2_s": {"300 K": 12, "600 K": 37, "900 K": 55}, "doping_at_that_power_factor_per_cm3": {"300 K": 8e+20, "600 K": 9e+20, "900 K": 1e+21}, "seebeck_coefficient_at_that_power_factor_microvolt_per_K": {"300 K": 65, "600 K": 112, "900 K": 142}, "with_a_coefficient_of_at_least_100_microvolt_per_K": {"highest_power_factor_over_relaxation_time_1e10_W_per_m_K2_s": {"300 K": 10}, "doping_at_that_power_factor_per_cm3": {"300 K": 2e+20}, "seebeck_coefficient_at_that_power_factor_microvolt_per_K": {"300 K": 101}}, "gap_of_these_bands_eV": 0.0}, "structure": {"cell": {"a": 5.946, "c": 10.825}, "sites": [["Ag", "2a", 0, 0, 0], ["Ag", "2c", 0, 0.5, 0.25], ["Cu", "2b", 0, 0, 0.5], ["As", "2d", 0, 0.5, 0.75], ["Se", "8g", 0.214, 0.2524, 0.622]], "relaxed_in": "r²SCAN+rVV10", "starting_structure": "a calculated one from the Alexandria database"}, "ground_state": {"method": "r²SCAN+rVV10", "program": "dft", "energy_above_hull_meV_per_atom": 35, "magnetic_order": "none"}, "notes_on_the_results": {"notes": ["The undoped crystal's own electrons and holes change the coefficient by 10 μV/K or more up to 10¹⁹ per cm³ at 300 K, up to 10²⁰ at 600 K and up to 10²⁰ at 900 K, and the second set's often at heavier doping and lower temperature too. Those values, of which some even have their sign reversed, hang on the gap, and on giving electrons and holes the same relaxation time. r²SCAN can close a real gap. HSE06 gives these bands a gap of 0.41 eV.", "The bands have next to no gap or overlap, against a gap or overlap of under 0.05 eV without spin–orbit coupling. A narrow gap or an overlap can change much with the method, and these results with it.", "Within 0.3 eV of their top, the valence bands have maxima at a point near k = (0.06, 0, 0) (4 valleys, with one spin), at a point near k = (0.04, 0, 0.01) (one valley, with one spin, 0.16 eV lower), at Γ (one valley, with one spin, 0.18 eV lower) and at Γ (one valley, 0.23 eV lower). Here k is in the reciprocal axes of the conventional cell. Valleys with a barrier of under 15 meV between them count as one. Where the coupling parts the spins, a valley that is named for a point may lie beside it.", "If the real crystal has a gap, even HSE06 may leave it too narrow or closed, since the structure was relaxed without one, which can move the bonds that set it.", "The highest power factor is sought among the dopings of 10¹⁷ to 10²¹ per cm³ that give the coefficient the carriers' own sign, and leave the Fermi level within 0.5 eV of the gap. At 900 K it is still rising at one of those limits. At 300 K its coefficient is under 100 μV/K in size, so the carriers' own conduction of heat would leave a poor thermoelectric."]}, "run_times": {"this_property": ["r²SCAN single point, 2 runs (8 atoms): 11 s (4×4×4 k-mesh) and 22 s (200 k-points) on 4 vCPUs (AMD EPYC).", "r²SCAN single point with band energies, 4 runs (8 atoms, 128 k-points): from 17 s (bands at 18 k-points) to 35 s (bands at 97 k-points) on 4 vCPUs (AMD EPYC), summing to 89 s.", "r²SCAN single point with band energies (8 atoms, 128 k-points, bands at 571 k-points): 33 s on 16 vCPUs (AMD EPYC).", "r²SCAN+SOC single point with band energies, 4 runs (8 atoms, 5×5×5 k-mesh): from 22 s (bands at 21 k-points) to 71 s (bands at 182 k-points) on 16 vCPUs (AMD EPYC), summing to 3.1 min.", "BoltzTraP2, band interpolation and Boltzmann transport (8 atoms, 10 bands, 339 irreducible k-points): 13 s on 4 vCPUs (Intel Xeon).", "BoltzTraP2, band interpolation and search for valleys (8 atoms, 10 bands, 339 irreducible k-points): 14 s on 4 vCPUs (Intel Xeon).", "Together these used 68 vCPU-minutes."]}}